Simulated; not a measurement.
{"formula": "Mg4Ga2Al5", "space_group": "P2/m", "property": "optical response and colour of a metal", "method": {"name": "r²SCAN", "program": "dft", "known_error": "In our tests on 21 metals, its reflectance near 633 nm missed the measured one by 4 percentage points in the median, but by 19 to 28 in copper, TiN and AuAl₂, and in an earlier test by 38 in VN."}, "notes": ["The spectrum is that of independent particles, without local fields or spin–orbit coupling. The free electrons' damping isn't calculated, but taken as 0.1 eV. The transitions between bands are smeared by 0.1 eV, and their lifetimes, which would smooth peaks and dips, are left out.", "A reflectance is a flat surface's at normal incidence, and the colour is that of its mirror reflection in daylight. They and ε are means over polarisations. The film is free-standing and has that mean ε, and the sunlight is AM1.5G. The sphere is far smaller than the wavelength, and a value for a range is a mean over photon energy.", "The lowest plasmon is taken as the first energy at which ε₁ rises through zero with an ε₂ under 2, or under 5 if that zero is sharp. The strongest peak of energy loss can lie far higher. Over 8 eV ε₁ often grazes zero, so the plasmon can be many eV wide, and another zero could have counted. Its energy hasn't been tested against measurement."], "values": {"unscreened_plasma_energy_of_free_electrons_eV": 7.58, "least_unscreened_plasma_energy_over_polarisations_eV": 7.22, "polarisation_of_plasmon_and_onset": "none, as they are those of the mean ε", "lowest_plasmon_eV": 13.87, "interband_onset_eV": null, "reflectance_percent": {"450 nm": 82, "550 nm": 82, "633 nm": 83, "650 nm": 84}, "permittivity_at_633_nm": {"ε1": -33, "ε2": 23}, "interband_ε2": {"0.5 eV": 197, "0.75 eV": 115, "1 eV": 61, "1.25 eV": 43, "1.5 eV": 34, "2 eV": 22, "3 eV": 9.1, "5 eV": 1.9}, "plasmonic_quality_−ε1/ε2_at_633_nm": 1.4, "colour_CIELAB": {"L*": 93, "a*": 1, "b*": 0, "C*": 1}, "sunlight_absorbed_by_an_opaque_piece_percent": 15, "daylight_through_a_10_nm_film_percent": 13, "width_of_hyperbolic_range_eV": 0.0, "absorption_of_a_small_sphere_in_water_um2_per_um3": {"400 to 700 nm": 6.1, "700 to 1350 nm": 1.4}, "mean_interband_ε2_from_800_to_2500_nm": 81}, "structure": {"cell": {"a": 7.161, "b": 2.994, "c": 9.423, "beta": 94.23}, "sites": [["Mg", "2m", 0.2115, 0, 0.5541], ["Mg", "2m", 0.3391, 0, 0.1057], ["Ga", "2n", 0.4414, 0.5, 0.3626], ["Al", "1b", 0, 0.5, 0], ["Al", "2n", 0.0676, 0.5, 0.2899], ["Al", "2n", 0.2978, 0.5, 0.8311]], "relaxed_in": "r²SCAN", "starting_structure": "a calculated one from the Alexandria database"}, "ground_state": {"method": "r²SCAN", "program": "dft", "energy_above_hull_meV_per_atom": 72, "magnetic_order": "none"}, "notes_on_the_results": {"notes": ["The free electrons' plasma energy is 7.58 eV (7.8 along b, 7.7 at 28° from a and 7.2 at 24° from c). With the transitions between bands, the lowest plasmon lies at 13.87 eV, where the mean ε₁ rises through zero and ε₂, with the free electrons' part, is 0.06.", "The mean ε₂ of the transitions between bands is already over 1 at 0.3 eV, the lowest energy that is looked at, so no onset is given. A clear window, in which it stays under 1 just above the plasmon, is looked for only where the plasmon lies under 5 eV.", "At 633 nm, depending on the polarisation, the reflectance runs from 82 to 85%, a contrast of 3 points.", "The absorption of a small sphere of it in water has no strong, clear peak between 0.5 and 5 eV, but rises to 60 μm² per μm³ by 5 eV. The sphere's plasmon needs ε₁ near −3.5 and a small ε₂."]}, "run_times": {"this_property": ["r²SCAN single point with independent-particle optics (11 atoms, 300 k-points, 150-point k-mesh for the optics, 102 bands, k·p interpolation between the k-points): 42 s on 16 vCPUs (AMD EPYC)."]}}